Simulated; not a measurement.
{"formula": "Rb3TaTeSe3", "space_group": "R3m", "property": "relaxed structure and formation energy", "method": {"name": "r²SCAN+rVV10", "program": "dft"}, "notes": ["A learned potential took the relaxation's first steps, and DFT finished it. No distortion of lower symmetry was looked for, except any that an order of spins or orbitals brings, so the crystal may be unstable against one.", "The values with spin–orbit coupling rest on a further run, with no atom moved. All the others leave it out.", "The hull is built from a list of measured and predicted phases of these elements, in the same method. Most of those were relaxed by a learned potential and then loosely by DFT, which in a few left the potential's cell as it was.", "In our tests the cohesive energies of 22 transition metals missed by 0.4 eV per atom on average, and a compound carries its elements' errors in proportion.", "The formation energy is relative to bcc Rb, bcc Ta, trigonal Te and trigonal Se.", "Our list of phases has no other structure of this formula, so none was compared.", "The gap in r²SCAN+rVV10 is typically 20 to 30% too narrow, by our tests.", "With spin–orbit coupling a gap in r²SCAN+rVV10 is usually too narrow, so it needn't be nearer the real one than the gap without."], "values": {"formation_energy_eV_per_atom": -1.226, "energy_above_hull_meV_per_atom": 32, "cohesive_energy_eV_per_atom": 3.91, "band_gap_eV": 2.33, "gap_is_direct": true, "least_direct_gap_eV": 2.33, "density_g_per_cm3": 4.57, "volume_Å3_per_atom": 36.42, "magnetic_order": "none", "formation_energy_with_spin_orbit_eV_per_atom": -1.224, "band_gap_with_spin_orbit_eV": 2.2, "least_direct_gap_with_spin_orbit_eV": 2.2, "dimensions_of_bonding": 3, "is_polar": true, "nearest_neighbours_Å": {"Ta–Se": 2.39, "Ta–Te": 2.67, "Rb–Se": 3.44}, "neighbours": {"Rb": "5 Se (1 at 3.44, 2 at 3.46 and 2 at 3.94 Å) and 2 Te at 3.60 and 3.69 Å", "Ta": "3 Se at 2.39 Å and 1 Te at 2.67 Å [TaSe₃Te tetrahedron]", "Te": "1 Ta at 2.67 Å and 6 Rb (3 at 3.60 and 3 at 3.69 Å)", "Se": "1 Ta at 2.39 Å and 5 Rb (1 at 3.44, 2 at 3.46 and 2 at 3.94 Å)"}, "lowest_mixture_of_other_formulas": [{"formula": "Rb3TaSe4", "space_group": "Pnma", "share_of_atoms": 0.75, "formation_energy_eV_per_atom": -1.35, "structure_is_by_analogy": true}, {"formula": "Rb3TaTe4", "space_group": "Pnma", "share_of_atoms": 0.25, "formation_energy_eV_per_atom": -0.977, "structure_is_by_analogy": true}], "energy_above_that_mixture_meV_per_atom": 32}, "structure": {"cell": {"a": 11.108, "c": 8.18}, "sites": [["Rb", "9b", 0.1471, 0.8529, 0], ["Ta", "3a", 0, 0, 0.6173], ["Te", "3a", 0, 0, 0.2903], ["Se", "9b", 0.217, 0.783, 0.3864]], "relaxed_in": "r²SCAN+rVV10", "before_relaxation": {"source": "a calculated one from the Open Quantum Materials Database", "space_group": "R3m", "cell": {"a": 11.458, "c": 8.18}, "sites": [["Rb", "9b", 0.1484, 0.8516, 0], ["Ta", "3a", 0, 0, 0.6175], ["Te", "3a", 0, 0, 0.2875], ["Se", "9b", 0.2198, 0.7802, 0.388]]}}, "notes_on_the_results": {"notes": ["The relaxed crystal is itself among the listed phases, one from OQMD.", "No moments survive from a start with parallel spins.", "The band gap is direct, at the zone-boundary point k = (0, 1, 0.5). Here k is in the reciprocal axes of the conventional cell."], "on_the_method": {"known_error": "On compounds with a large volume per atom in our tests, it missed measured formation enthalpies by 0.06 eV per atom and volumes by 1.7% on average. Its competing phases and elements may have used any of our builds. Put on one zero, their energies agreed within 0.13 meV per atom in nine of ten, but about one magnetic run in fifty ended in another state."}}, "run_times": {"relaxation_and_ground_state": ["The learned potential PET-MAD, first guess at the structure, which DFT may not use (8 atoms): 11 s on 4 vCPUs (AMD EPYC).", "r²SCAN+rVV10 single point, 2 runs (8 atoms): 7 s (3×3×3 k-mesh) and 13 s (28 k-points, spin-polarised) on 4 vCPUs (AMD EPYC).", "r²SCAN+rVV10 relaxation (8 atoms, 28 k-points, 7 steps): 41 s on 4 vCPUs (Intel Xeon).", "r²SCAN+rVV10 relaxation (8 atoms, 175 k-points, 2 steps): 19 s on 16 vCPUs (Intel Xeon).", "r²SCAN+rVV10 single point with band energies, 2 runs (8 atoms, 28 k-points): 10 s (bands at 3 k-points) and 17 s (bands at 33 k-points) on 4 vCPUs (AMD EPYC).", "r²SCAN+rVV10+SOC single point with band energies, 2 runs (8 atoms, 3×3×3 k-mesh): 9 s (with a search for the band edges over many further k-points) and 10 s (bands at 9 k-points) on 16 vCPUs (AMD EPYC).", "Together these used 17 vCPU-minutes."]}}